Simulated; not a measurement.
{"formula": "RbPuCl5", "space_group": "C2/c", "property": "relaxed structure and formation energy", "method": {"name": "r²SCAN+U (U = 1 eV on Pu)", "program": "dft", "known_error": "On 18 oxides and halides of Np and Pu in our tests, each left out of the fit of its elements' energies, it missed measured formation enthalpies by 0.04 eV per atom on average, but, partly against estimated enthalpies, it put some halides 0.05 to 0.27 too low."}, "notes": ["A learned potential took the relaxation's first steps, and DFT finished it. No distortion of lower symmetry was looked for, except any that an order of spins or orbitals brings, so the crystal may be unstable against one.", "The values with spin–orbit coupling rest on a further run, with no atom moved and the spins started along c. All the others leave it out.", "The hull is built from a list of measured and predicted phases of these elements, in the same method. Most of those were relaxed by a learned potential and then loosely by DFT, which in a few left the potential's cell as it was.", "The energies of the metals with a U, and of O₂, F₂ and Cl₂, each have a shift that is fitted to measured formation enthalpies.", "The density takes Pu's mass number as 244.", "A label such as Cl1 counts that element's sites, in the structure's order.", "The formation energy is relative to bcc Rb, Pu's fitted energy and Cl₂'s fitted energy.", "Our list of phases has no other structure of this formula, so none was compared.", "The moments on plutonium are the spins alone, without the orbital moment, which opposes the spin and is usually as large or larger. The real moments on plutonium, and their order, may be quite different, or they may vanish.", "Plutonium has no stable isotope, so this crystal is radioactive.", "The formation energy isn't corrected for spin–orbit coupling.", "In our tests on NpO₂ and PuO₂, the gap in r²SCAN+U was 0.9 to 1.4 eV too narrow (against the measured gaps in McCleskey et al., J. Appl. Phys. 113, 013515, 2013).", "r²SCAN+U can choose the wrong magnetic order, or give one to a crystal that really has none."], "caution": "Some of these results are doubtful; see the notes after them.", "values": {"formation_energy_eV_per_atom": -2.103, "energy_above_hull_meV_per_atom": 37, "band_gap_eV": 1.45, "gap_is_direct": true, "least_direct_gap_eV": 1.45, "density_g_per_cm3": 3.48, "volume_Å3_per_atom": 34.52, "magnetic_order": "ferromagnetic", "kind_of_order_is_decided_in_this_method": false, "net_moment_μB_per_formula_unit": 4.0, "band_gap_with_spin_orbit_eV": 1.46, "dimensions_of_bonding": 3, "is_polar": false, "nearest_neighbours_Å": {"Pu–Cl": 2.54, "Rb–Cl": 3.3}, "neighbours": {"Rb": "7 Cl at 3.30 to 3.51 Å", "Pu": "6 Cl (2 at 2.54, 2 at 2.57 and 2 at 2.74 Å) [PuCl₆ octahedron, angles 86 to 94°]", "Cl1": "2 Pu at 2.74 Å (164° apart) and 1 Rb at 3.48 Å", "Cl2": "1 Pu at 2.57 Å and 2 Rb at 3.30 and 3.51 Å", "Cl3": "1 Pu at 2.54 Å and 1 Rb at 3.39 Å"}, "lowest_mixture_of_other_formulas": [{"formula": "Rb2PuCl6", "space_group": "P6_3mc", "share_of_atoms": 0.643, "formation_energy_eV_per_atom": -2.204, "structure_is_from": "the Materials Project"}, {"formula": "PuCl4", "space_group": "I4_1/a", "share_of_atoms": 0.357, "formation_energy_eV_per_atom": -2.027, "structure_is_by_analogy": true}], "energy_above_that_mixture_meV_per_atom": 37}, "structure": {"cell": {"a": 12.022, "b": 8.13, "c": 10.837, "beta": 114.14}, "sites": [["Rb", "4e", 0, 0.4757, 0.25], ["Pu", "4a", 0, 0, 0], ["Cl", "4e", 0, 0.0476, 0.25], ["Cl", "8f", 0.0968, 0.2867, 0.0202], ["Cl", "8f", 0.2043, 0.1437, 0.6179]], "relaxed_in": "r²SCAN+U (U = 1 eV on Pu)", "before_relaxation": {"source": "a calculated one from the Alexandria database", "space_group": "C2/c", "cell": {"a": 12.509, "b": 8.674, "c": 10.698, "beta": 113.6}, "sites": [["Rb", "4e", 0, 0.4648, 0.25], ["Pu", "4a", 0, 0, 0], ["Cl", "4e", 0, 0.0565, 0.25], ["Cl", "8f", 0.0741, 0.2788, 0.0058], ["Cl", "8f", 0.2078, 0.0995, 0.6118]]}}, "notes_on_the_results": {"notes": ["Through its 6 Cl, Pu shares corners with 2 Pu (Pu–Cl–Pu 164°). That count leaves out Rb.", "The magnetic order is undecided, since the lowest states are too close to rank with confidence.", "Occupations of the f shells' natural orbitals, out of 1 for each spin, with U = 1 eV on Pu: Pu, majority 0.99 × 4, 0.25, 0.17, 0.04 and minority 0.15, 0.12, 0.07, 0.05, 0.03 × 2, 0.00. These 5f orbitals are found without spin–orbit coupling, which would mix them, so the real states are combinations of them.", "The electrons with a U may settle in several states, and this is the lowest that a search found in this cell.", "The band gap is direct, at Γ. Both edges of the gap belong to the majority spin. The conduction bands are as low at the zone-boundary point k = (1, 0, 0), to within 0.01 eV. Here k is in the reciprocal axes of the conventional cell."]}, "run_times": {"relaxation_and_ground_state": ["The learned potential PET-OMat, first guess at the structure, which DFT may not use (14 atoms): 7 s on 4 vCPUs (AMD EPYC).", "r²SCAN+U single point, 7 runs (14 atoms, spin-polarised): from 28 s (15 k-points, light settings) to 4.9 min (36 k-points, light settings) on 4 vCPUs (Intel Xeon), summing to 16 min.", "r²SCAN+U single point, 12 runs (spin-polarised): from 51 s (14 atoms, 30 k-points, light settings) to 17 min (28 atoms, 64 k-points) on 16 vCPUs, summing to 41 min.", "r²SCAN+U single point (56 atoms, 32 k-points, spin-polarised): 34 min on 32 vCPUs (Intel Xeon).", "r²SCAN+U search for the lowest filling of the orbitals, 2 runs (14 atoms, 9 k-points, spin-polarised, light settings): 2.0 to 4.8 min each on 4 vCPUs (Intel Xeon).", "r²SCAN+U relaxation (14 atoms, 18 k-points, spin-polarised, 27 steps): 6.8 min on 16 vCPUs (AMD EPYC).", "r²SCAN+U single point with band energies, 3 runs (14 atoms, spin-polarised): from 20 s (15 k-points, bands at 12 k-points) to 99 s (128 k-points, bands at 42 k-points) on 16 vCPUs (Intel Xeon), summing to 3.3 min.", "r²SCAN+U+SOC single point with band energies (14 atoms, 15 k-points, bands at 12 k-points): 4.0 min on 16 vCPUs (Intel Xeon).", "Together these used 34 vCPU-hours."]}}